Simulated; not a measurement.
{"title": "2 As (top layer) → As₂(g) + a dimer vacancy, at the two atoms of one dimer (bare As and bare As) on In₀.₅Ga₀.₅As(001)-β2(2×4)", "sort": "desorption of a group V dimer", "process": "epitaxy on In₀.₅Ga₀.₅As from the vapour, or its doping, pretreatment or contamination", "equation": "2 As (top layer) → As₂(g) + a dimer vacancy", "surface": "In₀.₅Ga₀.₅As(001)-β2(2×4): two As dimers on top and one in a trench. It is clean. The site is the two atoms of one dimer (As and As), which are bare. That dimer is a top one.", "series": [{"series": "desorption of a group V dimer, as the crystal changes (reaction: 2 As (top layer) → As₂(g) + a dimer vacancy; face: (001)-β2(2×4); cover of the other sites: none; at the two atoms of one dimer (bare As and bare As))", "what_changes": "the crystal", "here": "In₀.₅Ga₀.₅As"}, {"series": "desorption of a group V dimer, as the face changes (reaction: 2 As (top layer) → As₂(g) + a dimer vacancy; crystal: In₀.₅Ga₀.₅As; cover of the other sites: none; at the two atoms of one dimer (bare As and bare As))", "what_changes": "the face", "here": "(001)-β2(2×4)"}], "method": {"slab": "The slab has 7 atomic layers, and was built at the weighted mean of the r²SCAN+rVV10 lattice constants of GaAs and InAs. Its atoms are in one fixed random arrangement, apart from the site's, and other arrangements would give other values. Its lowest two layers are held, as is the underside's ending of H on three dangling bonds in four. The top's reconstruction and cover were chosen, and weren't tested against others. For this record DFT relaxed all but the 56 held atoms of the slab's 124 (Ga₂₄In₂₀As₅₆H₂₄), in a periodic cell of 16.59 by 16.59 Å at 90° (2.75 nm²) that is 25 Å high.", "dft": "Plane-wave PAW DFT in our DFT code, with a cutoff of 510 eV (around which the plane waves fade out), the single k-point (0.25, 0.25), Gaussian smearing of 0.02 eV and a dipole correction. Each gas is one molecule in a box, at the same cutoff. Structures were converged on r²SCAN+rVV10's own forces, to 0.03 eV/Å unless a doubt says otherwise, by our optimiser, in which a learned potential only chooses the next point. Each energy is then a single point with a search for lower electronic states, magnetic ones included. The values in HSE06-D3(BJ), rev-vdW-DF2 and RPBE are such single points on r²SCAN+rVV10's structures, and not those methods' own minima or saddles. RPBE has no dispersion term, so can put a state that dispersion binds, as it does a large adsorbed molecule, far too high.", "search": "Paths were searched with the potential PET-MAD (PET-MAD-S 1.6, learned from r²SCAN without spin), with D3(BJ) added. From 1 choice of reacting atoms it relaxed 240 poses with the bonds half made, tried to climb from 1 of them to saddles, and drove the bonds from 30 other starts, and found 5 paths, repeats included. One of the lowest paths was then tried in DFT. A path, or another reaction altogether, may exist.", "zero_point_terms": "They are harmonic, from the vibrations of 14 atoms at and around the reacting bonds, with all the others held. Each is for r²SCAN+rVV10's own states, and needn't suit a method whose value is between others.", "warnings": "The optimiser's points go through the program's interface for dynamics, which can warn of a trajectory's energy whenever the search jumps to an unrelated structure. A real change of electronic state at a given structure shows against its single point, and is then listed as a doubt."}, "known_errors": ["This sort of step hasn't been checked against measurements. Where 17 of our saddles' energies from the gas were set against experiments, mostly for small molecules on silicon and metals, r²SCAN+rVV10 was off by 0.38 eV on average (70% of their mean size), and too low in 16. On the same structures the error was 0.30 eV (55%) in rev-vdW-DF2, 0.28 eV (51%) in RPBE.", "In 94 random steps of this kind, a second search with two to four times the tries found a path more than 0.1 eV lower, or one with no barrier, in 6, where barriers averaged 1.0 eV. Six slower ones hadn't ended, and neither search can find a mechanism that wasn't among its routes.", "On our structures, mostly of non-metals, VASP's single points repeated 133 of r²SCAN+rVV10's barriers to 0.008 eV on average (1% of their mean size), and 159 reaction energies to 0.012 eV (1%). A finer k-mesh moved such values by under 0.01 eV on average (under 1%), and by 0.17 eV at most.", "Energies are electronic ones, extrapolated to no smearing, with no zero-point, thermal or entropy terms and no spin–orbit coupling. They hold for this slab and coverage, and the slab's size wasn't varied for this case."], "doubts": ["The two atoms are the first to leave a perfect layer, and leave a vacancy in it. So these values needn't be those that are measured as a whole layer desorbs."], "reacting_bonds": {"where_the_product's_search_began": "the two atoms leave together", "bonds_to_break": ["As4–In13", "As4–In14", "As6–Ga17", "As6–Ga16"]}, "outcome": "No path for this step was found, so the barrier is unknown. One search ended thus: “What was to leave only moved into another bond.” The product is the lowest that a separate search with the potential found, relaxed by DFT.", "values": [{"quantity": "barrier", "definition": "No path was found.", "eV": null}, {"quantity": "reaction energy", "definition": "The energy of the products apart less that of the surface before the step. It's negative where the step releases energy. The surface after is the lowest of 2 relaxed forms.", "eV": {"r²SCAN+rVV10": 3.32, "HSE06-D3(BJ)": 3.68, "rev-vdW-DF2": 2.81, "RPBE": 2.25}, "agreement": "The slab's 3 methods with dispersion agree on the sign, and span 0.87 eV, or 26% of r²SCAN+rVV10's value. RPBE, without dispersion, has the same sign as r²SCAN+rVV10.", "zero_point_term_to_add_eV": {"r²SCAN+rVV10": -0.04}}], "states": {"about": "All of these are r²SCAN+rVV10's, unless a key names another method. An atom's number is its place in the cell, and a bonded neighbour is any atom within about 1.3 times the sum of the covalent radii, which at a saddle can be a mere contact. Energies count from the surface before the step, with any arriving gas far away. Bader's charges are left out where their basins were doubtful, and on a slab with covalent bonds between like atoms, where their signs can mislead. Löwdin's are on another scale, and are too positive by the electrons that their orbitals miss, as their mean shows. A slab's gap and edges are those of the whole thin slab at its k-points, surface states and underside included, so they aren't the material's own. Those points omit Γ, so they can overstate even the slab's gap, and serve only to compare states. Where a molecule has no bound empty level, its LUMO is a state of its box. The dipole is the whole cell's, and is positive where its positive end is on top.", "in_order": [{"state": "the surface before the step", "is": "a minimum", "energy_eV": 0.0, "lengths_Å": {"As4–In13": 2.72, "As4–In14": 2.59, "As6–Ga17": 2.4, "As6–Ga16": 2.53}, "bonded_neighbours_Å": {"As4": "As6 2.49, In14 2.59, In13 2.72", "As6": "Ga17 2.40, Ga16 2.53, As4 2.49", "In13": "As30 2.65, As3 2.70, As4 2.72, As26 2.75", "In14": "As4 2.59, As31 2.61, As27 2.65", "Ga16": "As30 2.43, As5 2.53, As6 2.53, As34 2.55", "Ga17": "As6 2.40, As31 2.42, As35 2.47"}, "loewdin_charges_e": {"As4": -0.12, "As6": -0.04, "In13": 0.24, "In14": 0.37, "Ga16": 0.07, "Ga17": 0.23, "mean of all atoms": 0.03}, "gap_eV": {"r²SCAN+rVV10": 1.25, "HSE06-D3(BJ)": 1.65}, "band_edges_from_the_vacuum_eV": {"r²SCAN+rVV10": {"highest_filled": -5.29, "lowest_empty": -4.04}, "HSE06-D3(BJ)": {"highest_filled": -5.49, "lowest_empty": -3.84}}, "dipole_e_Å": -0.75}, {"state": "the surface after the step", "is": "a minimum", "bonded_neighbours_Å": {"In13": "As30 2.67, As3 2.68, As26 2.70, In14 2.88", "In14": "As31 2.68, As27 2.71, In13 2.88", "Ga16": "As30 2.45, As34 2.51, As5 2.53, Ga17 2.57", "Ga17": "As31 2.50, As35 2.52, Ga16 2.57"}, "loewdin_charges_e": {"In13": 0.18, "In14": 0.29, "Ga16": 0.02, "Ga17": 0.2, "mean of all atoms": 0.03}, "gap_eV": {"r²SCAN+rVV10": 1.15, "HSE06-D3(BJ)": 1.52}, "band_edges_from_the_vacuum_eV": {"r²SCAN+rVV10": {"highest_filled": -5.07, "lowest_empty": -3.91}, "HSE06-D3(BJ)": {"highest_filled": -5.23, "lowest_empty": -3.71}}, "dipole_e_Å": -0.46, "other_bonds_since_the_reactants": "In13–In14 and Ga16–Ga17 formed"}, {"state": "the leaving gas", "is": "a molecule of As₂", "bonded_neighbours_Å": {"As4": "As6 2.09", "As6": "As4 2.09"}, "loewdin_charges_e": {"As4": 0.06, "As6": 0.06, "mean of all atoms": 0.06}, "homo_lumo_gap_eV": {"r²SCAN+rVV10": 3.47, "HSE06-D3(BJ)": 4.03}}]}, "structures": {"about": "Positions in Å of the reacting groups and the atoms that hold them, with the vacuum along +z. The slab is periodic in its plane, so two bonded atoms may be printed a cell apart. The minima and saddles are r²SCAN+rVV10's.", "the surface before the step": "As3 4.20 7.26 15.83; As4 8.42 7.26 16.10; As5 4.36 9.75 15.67; As6 8.36 9.74 15.84; In13 6.39 6.43 14.49; In14 9.89 6.46 14.12; Ga16 6.42 10.19 14.27; Ga17 9.75 10.26 13.95; As26 6.37 3.96 13.28; As27 10.64 4.15 13.04; As30 6.49 8.35 12.68; As31 10.42 8.44 12.52; As34 6.48 12.41 13.02; As35 10.38 12.41 12.91", "the surface after the step": "As3 4.47 7.28 15.80; As5 4.66 9.78 15.62; In13 6.50 6.28 14.36; In14 9.37 6.31 14.11; Ga16 6.60 10.31 14.10; Ga17 9.16 10.39 13.92; As26 6.33 3.87 13.16; As27 10.65 4.18 13.06; As30 6.55 8.34 12.65; As31 10.31 8.46 12.81; As34 6.45 12.50 12.89; As35 10.35 12.39 12.95"}, "run_times": ["relaxations with the learned potential PET-MAD and D3(BJ) (124 atoms): 23 s on 8 vCPUs (Intel Xeon).", "search for the step's paths with the learned potential PET-MAD and D3(BJ), 2 runs (124 atoms): 2,467 to 3,967 s each on 16 vCPUs (AMD EPYC).", "r²SCAN+rVV10 relaxation in our DFT code, with the learned potential PET-MAD choosing the steps, 3 runs (122 to 124 atoms): 172 to 766 s each on 16 vCPUs (AMD EPYC).", "r²SCAN+rVV10 single point in our DFT code, with a search for lower electronic states, 4 runs (122 to 124 atoms): 208 to 917 s each on 16 vCPUs (AMD EPYC, Intel Xeon).", "r²SCAN+rVV10 search for saddles and their ends in our DFT code, with the learned potential PET-MAD choosing the steps, 2 runs (124 atoms): 3,777 to 6,339 s each on 16 vCPUs (AMD EPYC, AMD EPYC 9R45).", "search for the lowest product with the learned potential PET-MAD and D3(BJ) (124 atoms): 93 s on 16 vCPUs (AMD EPYC).", "r²SCAN+rVV10 relaxation of a molecule in our DFT code, with the learned potential PET-MAD choosing the steps (2 atoms): 24 s on 8 vCPUs (Intel Xeon).", "r²SCAN+rVV10 single point of a molecule in our DFT code, with a search for lower electronic states (2 atoms): 38 s on 8 vCPUs (AMD EPYC).", "rev-vdW-DF2 single point of a molecule in our DFT code, with a search for lower electronic states (2 atoms): 37 s on 8 vCPUs (Intel Xeon).", "RPBE single point of a molecule in our DFT code, with a search for lower electronic states (2 atoms): 33 s on 8 vCPUs (Intel Xeon).", "HSE06-D3(BJ) single point of a molecule in our DFT code, with a search for lower electronic states (2 atoms): 54 s on 8 vCPUs (Intel Xeon).", "rev-vdW-DF2 single point in our DFT code, with a search for lower electronic states, 2 runs (122 to 124 atoms): 159 to 237 s each on 16 vCPUs (AMD EPYC).", "RPBE single point in our DFT code, with a search for lower electronic states, 2 runs (122 to 124 atoms): 204 to 218 s each on 16 vCPUs (AMD EPYC, Intel Xeon).", "a run of our DFT code that needed more memory, 2 runs (122 to 124 atoms): 668 to 902 s each on 16 vCPUs (AMD EPYC, Intel Xeon).", "HSE06-D3(BJ) single point in our DFT code, with a search for lower electronic states, 2 runs (122 to 124 atoms): 39 to 43 s each on one H100.", "r²SCAN+rVV10 force constants by finite differences in our DFT code, 2 runs (122 to 124 atoms): 1,614 to 2,965 s each on 16 vCPUs (AMD EPYC).", "r²SCAN+rVV10 force constants by finite differences in our DFT code (2 atoms): 87 s on 8 vCPUs (Intel Xeon)."]}